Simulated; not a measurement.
{"series": "Ions by the loss of F from MF3(C2H4), in the gas", "what_changes": "the central atom, M", "about": "These values are gathered from the members' own records, and the series may have further members that aren't given here. A pair of members is compared in the methods that have both. The methods disagree on it if two put it in opposite orders, each by more than any stated margin, and it's otherwise too close to tell if one is within that margin. Signs are counted likewise. A percentage is null where the mean size is within the margin. Agreement between methods doesn't show that they're right.", "quantities": [{"quantity": "the threshold at 0 K of dissociative attachment, with the electron on what is lost, in eV", "methods_and_checks": ["A threshold is the least energy that an electron has to bring for the parts at rest, with no barrier or resonance calculated, and a negative one means that the step gives out energy. Single points in PySCF, in a triple-zeta basis with diffuse functions (quadruple zeta for CCSD(T)), on ωB97X-D3(BJ) structures, with a shared spin–orbit shift and, unless the value is vertical, zero-point energy. A member may never have been made. Each ion has the lowest form that any start reached. Other isomers weren't searched for, and may lie lower. Thresholds of attachment aren't checked against measurements."], "members": [{"member": "e⁻ + AlF3(C2H4) → AlF2(C2H4) + F⁻", "ωB97M-V": 2.91, "PBE0-D3(BJ)": 2.7, "r²SCAN-D4": 2.77, "B2GP-PLYP-D3(BJ)": 2.89, "CCSD(T)": 3.02}, {"member": "e⁻ + GaF3(C2H4) → GaF2(C2H4) + F⁻", "ωB97M-V": 1.95, "PBE0-D3(BJ)": 1.76, "r²SCAN-D4": 1.79, "B2GP-PLYP-D3(BJ)": 1.93, "CCSD(T)": 2.04}, {"member": "e⁻ + InF3(C2H4) → InF2(C2H4) + F⁻", "ωB97M-V": 1.35, "PBE0-D3(BJ)": 1.27, "r²SCAN-D4": 1.31, "B2GP-PLYP-D3(BJ)": 1.28, "CCSD(T)": 1.42}], "agreement": {"margin": 0.05, "all methods": {"on_each_member's_sign": {"agree": 3, "disagree": 0}, "on_each_pair's_order": {"agree": 3, "disagree": 0}}, "PBE0-D3(BJ) against ωB97M-V": {"on_each_member's_sign": {"agree": 3, "disagree": 0}, "on_each_pair's_order": {"agree": 3, "disagree": 0}, "mean_difference": -0.16, "mean_absolute_difference_as_percent_of_the_mean_size": 7.7, "mean_absolute_difference_in_changes_between_members_as_percent_of_their_mean_size": 8.3}, "r²SCAN-D4 against ωB97M-V": {"on_each_member's_sign": {"agree": 3, "disagree": 0}, "on_each_pair's_order": {"agree": 3, "disagree": 0}, "mean_difference": -0.113, "mean_absolute_difference_as_percent_of_the_mean_size": 5.5, "mean_absolute_difference_in_changes_between_members_as_percent_of_their_mean_size": 7.7}, "B2GP-PLYP-D3(BJ) against ωB97M-V": {"on_each_member's_sign": {"agree": 3, "disagree": 0}, "on_each_pair's_order": {"agree": 3, "disagree": 0}, "mean_difference": -0.0367, "mean_absolute_difference_as_percent_of_the_mean_size": 1.8, "mean_absolute_difference_in_changes_between_members_as_percent_of_their_mean_size": 3.2}, "CCSD(T) against ωB97M-V": {"on_each_member's_sign": {"agree": 3, "disagree": 0}, "on_each_pair's_order": {"agree": 3, "disagree": 0}, "mean_difference": 0.09, "mean_absolute_difference_as_percent_of_the_mean_size": 4.3, "mean_absolute_difference_in_changes_between_members_as_percent_of_their_mean_size": 2.6}}}, {"quantity": "the threshold at 0 K of dissociative ionisation, in eV", "methods_and_checks": ["A threshold is the least energy that an electron has to bring for the parts at rest, with no barrier or resonance calculated, and a negative one means that the step gives out energy. Single points in PySCF, in a triple-zeta basis with diffuse functions (quadruple zeta for CCSD(T)), on ωB97X-D3(BJ) structures, with a shared spin–orbit shift and, unless the value is vertical, zero-point energy. A member may never have been made. Each ion has the lowest form that any start reached. Other isomers weren't searched for, and may lie lower. The check that follows covers only the members that are marked as within it. On 16 measured thresholds of dissociative ionisation (of halomethanes, three hydrides and three carbonyls), ωB97M-V is off by a mean of 0.25 eV (2.1%), which passes the limit of 3% that was set beforehand, as do its trends."], "members": [{"member": "e⁻ + AlF3(C2H4) → AlF2(C2H4)⁺ + F + 2 e⁻", "ωB97M-V": 13.59, "PBE0-D3(BJ)": 13.47, "r²SCAN-D4": 13.63, "B2GP-PLYP-D3(BJ)": 13.61, "CCSD(T)": 13.7}, {"member": "e⁻ + GaF3(C2H4) → GaF2(C2H4)⁺ + F + 2 e⁻", "ωB97M-V": 12.88, "PBE0-D3(BJ)": 12.75, "r²SCAN-D4": 12.93, "B2GP-PLYP-D3(BJ)": 12.9, "CCSD(T)": 13.02}, {"member": "e⁻ + InF3(C2H4) → InF2(C2H4)⁺ + F + 2 e⁻", "ωB97M-V": 12.39, "PBE0-D3(BJ)": 12.23, "r²SCAN-D4": 12.4, "B2GP-PLYP-D3(BJ)": 12.37, "CCSD(T)": 12.5}], "agreement": {"margin": 0.05, "all methods": {"on_each_member's_sign": {"agree": 3, "disagree": 0}, "on_each_pair's_order": {"agree": 3, "disagree": 0}}, "PBE0-D3(BJ) against ωB97M-V": {"on_each_member's_sign": {"agree": 3, "disagree": 0}, "on_each_pair's_order": {"agree": 3, "disagree": 0}, "mean_difference": -0.137, "mean_absolute_difference_as_percent_of_the_mean_size": 1.1, "mean_absolute_difference_in_changes_between_members_as_percent_of_their_mean_size": 3.3}, "r²SCAN-D4 against ωB97M-V": {"on_each_member's_sign": {"agree": 3, "disagree": 0}, "on_each_pair's_order": {"agree": 3, "disagree": 0}, "mean_difference": 0.0333, "mean_absolute_difference_as_percent_of_the_mean_size": 0.3, "mean_absolute_difference_in_changes_between_members_as_percent_of_their_mean_size": 3.3}, "B2GP-PLYP-D3(BJ) against ωB97M-V": {"on_each_member's_sign": {"agree": 3, "disagree": 0}, "on_each_pair's_order": {"agree": 3, "disagree": 0}, "mean_difference": 0.00667, "mean_absolute_difference_as_percent_of_the_mean_size": 0.2, "mean_absolute_difference_in_changes_between_members_as_percent_of_their_mean_size": 3.3}, "CCSD(T) against ωB97M-V": {"on_each_member's_sign": {"agree": 3, "disagree": 0}, "on_each_pair's_order": {"agree": 3, "disagree": 0}, "mean_difference": 0.12, "mean_absolute_difference_as_percent_of_the_mean_size": 0.9, "mean_absolute_difference_in_changes_between_members_as_percent_of_their_mean_size": 2.5}}}, {"quantity": "the threshold at 0 K of dissociative attachment, with the electron on what remains, in eV", "methods_and_checks": ["A threshold is the least energy that an electron has to bring for the parts at rest, with no barrier or resonance calculated, and a negative one means that the step gives out energy. Single points in PySCF, in a triple-zeta basis with diffuse functions (quadruple zeta for CCSD(T)), on ωB97X-D3(BJ) structures, with a shared spin–orbit shift and, unless the value is vertical, zero-point energy. A member may never have been made. Each ion has the lowest form that any start reached. Other isomers weren't searched for, and may lie lower. Thresholds of attachment aren't checked against measurements."], "members": [{"member": "e⁻ + AlF3(C2H4) → AlF2(C2H4)⁻ + F", "ωB97M-V": 4.41, "PBE0-D3(BJ)": 4.23, "r²SCAN-D4": 4.41, "B2GP-PLYP-D3(BJ)": 4.49, "CCSD(T)": 4.48}, {"member": "e⁻ + GaF3(C2H4) → GaF2(C2H4)⁻ (as loosely held pieces) + F", "note": "GaF2(C2H4)⁻ has 2 stretched or broken Ga–C bonds (4.47, 4.49 Å). Without the long bonds, its pieces are GaF2 (Hirshfeld charge -0.88) and C2H4 (Hirshfeld charge -0.12). So this value isn't comparable with an intact ion's.", "ωB97M-V": 2.61, "PBE0-D3(BJ)": 2.63, "r²SCAN-D4": 2.79, "B2GP-PLYP-D3(BJ)": 2.77, "CCSD(T)": 2.78}, {"member": "e⁻ + InF3(C2H4) → InF2(C2H4)⁻ (as loosely held pieces) + F", "note": "InF2(C2H4)⁻ has 2 stretched or broken In–C bonds (4.56, 4.58 Å). Without the long bonds, its pieces are InF2 (Hirshfeld charge -0.87) and C2H4 (Hirshfeld charge -0.13). So this value isn't comparable with an intact ion's.", "ωB97M-V": 1.7, "PBE0-D3(BJ)": 1.6, "r²SCAN-D4": 1.77, "B2GP-PLYP-D3(BJ)": 1.61, "CCSD(T)": 1.69}], "agreement": {"margin": 0.05, "all methods": {"on_each_member's_sign": {"agree": 3, "disagree": 0}, "on_each_pair's_order": {"agree": 3, "disagree": 0}}, "PBE0-D3(BJ) against ωB97M-V": {"on_each_member's_sign": {"agree": 3, "disagree": 0}, "on_each_pair's_order": {"agree": 3, "disagree": 0}, "mean_difference": -0.0867, "mean_absolute_difference_as_percent_of_the_mean_size": 3.4, "mean_absolute_difference_in_changes_between_members_as_percent_of_their_mean_size": 7.4}, "r²SCAN-D4 against ωB97M-V": {"on_each_member's_sign": {"agree": 3, "disagree": 0}, "on_each_pair's_order": {"agree": 3, "disagree": 0}, "mean_difference": 0.0833, "mean_absolute_difference_as_percent_of_the_mean_size": 2.9, "mean_absolute_difference_in_changes_between_members_as_percent_of_their_mean_size": 6.6}, "B2GP-PLYP-D3(BJ) against ωB97M-V": {"on_each_member's_sign": {"agree": 3, "disagree": 0}, "on_each_pair's_order": {"agree": 3, "disagree": 0}, "mean_difference": 0.05, "mean_absolute_difference_as_percent_of_the_mean_size": 3.8, "mean_absolute_difference_in_changes_between_members_as_percent_of_their_mean_size": 9.2}, "CCSD(T) against ωB97M-V": {"on_each_member's_sign": {"agree": 3, "disagree": 0}, "on_each_pair's_order": {"agree": 3, "disagree": 0}, "mean_difference": 0.0767, "mean_absolute_difference_as_percent_of_the_mean_size": 2.9, "mean_absolute_difference_in_changes_between_members_as_percent_of_their_mean_size": 6.6}}}]}